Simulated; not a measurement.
{"material": "amorphous SiO₂/largely crystalline HfO₂ with an oxide layer of B, at 3.6×10¹⁴ cations/cm²", "family": "thinner and thicker dipole layers between amorphous silica and largely crystalline hafnia", "design": {"dopant": "B", "codopant": null, "share": 50, "cations": 4}, "added_cations_1e14_per_cm2": {"B": 3.63}, "method": "Learned potentials made this structure. NEP89 quenched the two films, and PET-MAD relaxed them, and then, with every mass set to 25 u, melted the middle of the stack at 5000 K, held it at 3200 K for 4.5 ps, cooled it to 1400 K in 9 ps and then to 100 K, and relaxed it. r²SCAN at 500 eV (PAW, Γ point, dipole correction) then relaxed it for up to 12 steps, towards 0.12 eV/Å. Atoms tagged 0 stayed where the potentials put them, and those tagged 2 moved as one body. The undoped stacks' and crystalline oxides' values were calculated beforehand in the DFT code, with the same PAW files. A threshold shift is the vacuum step of a blank, which is the same stack with a layer of HfO₂, less this stack's. The blank's layer has as many cations as this one. What HSE06 adds to the blank is taken from a blank with eight. No cell was tested for whether bonds still join the silica to the hafnia.", "check_against_measurements": "At this dose the method failed its check. With La, Al and Y, mean shifts from the blank were 0.165 V off, where predicting no shift gives 0.166, though the three came out in the measured order. From the stack with no layer, which wasn't the check's zero, they were 0.05 V off. The measured values were interpolated or scaled from other doses, and the other elements and quantities are unchecked at this one. No measured shift was compared for B.", "limits": "There is no silicon channel, gate metal or fixed charge, and the layer was put at the interface by hand. The potentials have no explicit long-range electrostatics. PET-MAD's energies favour large dipoles more than r²SCAN's do, so it probably exaggerates differences between layers. The slab's free faces can set its gap. The melt's height is fixed by an assumed volume for each oxide, which the added thickness mostly repeats.", "note": "This is one small glass. Its step scatters from glass to glass by 0.6 to 1.2 V, depending on the layer, so only the mean of many is a prediction. A state's shares are as the DFT code divides it among the atoms, and another division would give other shares.", "zero_of_the_shifts": "The blank only adds HfO₂ to HfO₂, which should shift nothing, yet its vacuum step lies 0.21 ± 0.05 V from that of the stack with no layer, for an unknown cause. So the zero of these shifts is unsure by about that much, and those from the blank were mostly more negative than the measured ones. This layer's mean shift is negative from the blank and positive from the stack with no layer, so the calculation doesn't show which way it moves a threshold.", "threshold_shift_of_all_cells_V": {"mean": -0.098, "standard_error": 0.08, "cells": 127, "mean_from_the_stack_with_no_layer": 0.111}, "r2SCAN": {"vacuum_step_hafnia_less_silica_eV": -1.18, "slab_gap_eV": 4.573, "highest_filled_state_shares": {"Si": 0.0, "O": 0.95, "Hf": 0.05, "B": 0.0}, "lowest_empty_state_shares": {"Si": 0.0, "O": 0.4, "Hf": 0.6, "B": 0.0}, "threshold_shift_V": -0.141, "largest_force_left_eV_per_angstrom": 0.111, "dopants": {"B": {"effective_coordination_number": 2.95, "oxygen_bond_angstrom": 1.366, "share_of_its_oxygens_on_Si": 0.18, "share_of_its_oxygens_on_Hf": 0.82}}, "Si_O_Si_bridges": 45, "oxygens_on_one_Si": 6, "O_O_bonds": 0}, "structure_from_the_learned_potentials": {"cell_angstrom": [10.5, 10.5, 28.0], "elements": "Si Si O O O O Si Si O Si Si Si O O Si O O O O O Si Si Si O Si Si O O Si Si O Si O O O O O Si Si O O O O O O O O O O O Si O Si O O O Si O O O Si O O O O O O O O Si Si O O O O O Hf Hf Hf O O O Hf O O O O O Hf O Hf O Hf O O O O Hf O O Hf O Hf Hf Hf O O Hf Hf O Hf O O O O O Hf O O O O O Hf Hf Hf O Hf O Hf O O O O O O Hf O O O O O Hf O Hf O O O O B B O O B B", "tags": "1110111010001000001010101001111100010000111001100100101001011110011001011121111112121222212121211222122211121122221211122121211222111122222211211111111111", "positions_angstrom": [[1.538, 0.479, 12.318], [8.075, 1.083, 9.406], [2.072, 5.759, 9.779], [2.651, 1.291, 7.416], [3.142, 5.4, 15.44], [8.426, 9.078, 12.3], [4.602, 7.725, 12.265], [8.625, 1.405, 6.307], [8.55, 4.645, 16.463], [2.862, 2.906, 7.347], [1.826, 6.92, 8.7], [10.411, 3.842, 6.257], [2.188, 4.331, 13.228], [6.499, 3.457, 7.58], [7.624, 4.631, 7.624], [4.256, 3.054, 6.426], [7.015, 5.874, 6.8], [8.949, 10.359, 5.884], [6.217, 7.797, 12.414], [7.37, 8.236, 5.759], [9.163, 10.493, 12.095], [3.783, 0.12, 7.454], [2.479, 4.239, 10.116], [3.461, 9.398, 6.423], [7.71, 7.744, 11.821], [7.291, 8.768, 8.965], [8.755, 1.414, 7.95], [3.558, 7.577, 16.697], [8.792, 4.91, 12.802], [7.408, 3.929, 10.41], [8.467, 0.996, 13.139], [3.257, 4.136, 14.391], [2.096, 7.242, 5.554], [6.136, 8.044, 8.075], [7.091, 1.838, 5.821], [0.866, 4.317, 16.898], [9.135, 4.276, 7.17], [0.604, 6.722, 6.041], [6.324, 7.329, 6.611], [3.176, 3.6, 8.805], [1.088, 1.991, 12.704], [2.708, 0.021, 13.332], [7.265, 2.389, 9.926], [7.843, 4.937, 9.188], [9.776, 2.42, 5.675], [7.578, 7.824, 10.22], [1.749, 8.326, 9.566], [1.421, 3.504, 6.84], [3.222, 7.095, 7.876], [8.528, 3.924, 11.553], [3.409, 7.758, 6.398], [8.639, 8.682, 8.006], [4.719, 4.752, 11.942], [4.869, 7.239, 5.89], [3.882, 8.755, 11.249], [10.0, 7.893, 5.776], [8.78, 8.806, 6.357], [2.128, 0.182, 10.831], [7.026, 10.352, 9.213], [6.126, 4.474, 11.23], [0.995, 3.579, 12.456], [4.694, 4.468, 13.581], [1.121, 3.702, 10.832], [5.224, 0.85, 7.23], [3.758, 9.966, 8.915], [10.285, 4.412, 13.144], [3.644, 3.86, 11.171], [0.204, 5.249, 5.42], [0.657, 6.54, 7.658], [2.865, 9.4, 10.141], [5.748, 2.313, 6.708], [9.106, 0.596, 10.568], [3.275, 3.952, 17.762], [5.851, 2.544, 18.813], [7.918, 2.527, 22.574], [6.098, 7.665, 16.636], [7.492, 6.214, 17.197], [5.058, 4.398, 18.405], [4.945, 7.868, 18.417], [3.73, 9.411, 18.454], [9.046, 9.635, 18.08], [2.668, 6.031, 22.568], [10.187, 7.722, 18.462], [10.36, 2.529, 22.517], [5.592, 0.429, 14.139], [7.92, 6.025, 22.569], [2.662, 9.53, 22.572], [10.314, 7.782, 20.56], [9.065, 7.778, 22.147], [0.828, 0.815, 16.884], [6.478, 9.526, 21.047], [0.967, 2.558, 18.905], [9.066, 0.776, 22.149], [0.966, 5.97, 18.96], [7.591, 4.273, 20.757], [4.279, 6.266, 11.658], [0.946, 9.546, 18.905], [3.812, 0.778, 22.147], [5.064, 0.776, 20.562], [7.593, 0.774, 20.761], [2.067, 2.532, 16.979], [5.065, 7.776, 20.56], [3.812, 7.779, 22.144], [3.814, 4.278, 22.149], [10.118, 0.908, 18.487], [3.259, 1.166, 17.748], [8.988, 6.006, 18.588], [1.228, 6.031, 21.041], [4.731, 6.716, 15.409], [6.363, 6.069, 18.899], [6.478, 6.025, 21.046], [7.592, 7.778, 20.759], [5.064, 4.277, 20.564], [10.316, 0.778, 20.561], [3.809, 6.143, 18.72], [10.361, 6.03, 22.514], [2.285, 5.907, 17.391], [8.78, 7.801, 16.773], [5.711, 0.623, 16.444], [2.342, 7.782, 20.753], [2.343, 0.781, 20.756], [3.715, 10.233, 15.492], [6.477, 2.524, 21.047], [7.42, 0.894, 14.79], [1.226, 9.531, 21.042], [1.133, 7.687, 17.138], [5.063, 0.656, 18.415], [10.356, 9.531, 22.516], [1.229, 2.53, 21.044], [2.667, 2.53, 22.573], [8.972, 2.478, 18.282], [7.926, 4.747, 14.169], [5.763, 5.121, 16.558], [7.72, 2.711, 15.39], [5.103, 9.526, 22.514], [9.065, 4.275, 22.144], [5.109, 2.526, 22.521], [5.111, 6.03, 22.52], [7.914, 9.527, 22.58], [2.343, 4.28, 20.757], [3.019, 2.777, 15.196], [9.997, 4.189, 18.374], [10.315, 4.276, 20.559], [2.144, 9.592, 17.152], [8.272, 9.978, 15.84], [6.216, 9.5, 18.935], [0.187, 10.128, 12.462], [8.534, 6.439, 12.31], [2.65, 9.996, 14.573], [8.614, 9.181, 16.842], [4.168, 7.749, 13.821], [1.648, 9.374, 15.174], [8.078, 3.996, 15.336], [4.969, 0.288, 15.329]]}, "structure_after_r2SCAN": {"cell_angstrom": [10.5, 10.5, 28.0], "elements": "Si Si O O O O Si Si O Si Si Si O O Si O O O O O Si Si Si O Si Si O O Si Si O Si O O O O O Si Si O O O O O O O O O O O Si O Si O O O Si O O O Si O O O O O O O O Si Si O O O O O Hf Hf Hf O O O Hf O O O O O Hf O Hf O Hf O O O O Hf O O Hf O Hf Hf Hf O O Hf Hf O Hf O O O O O Hf O O O O O Hf Hf Hf O Hf O Hf O O O O O O Hf O O O O O Hf O Hf O O O O B B O O B B", "tags": "1110111010001000001010101001111100010000111001100100101001011110011001011121111112121222212121211222122211121122221211122121211222111122222211211111111111", "positions_angstrom": [[1.602, 0.545, 12.314], [8.088, 1.078, 9.405], [2.081, 5.766, 9.774], [2.651, 1.291, 7.416], [3.24, 5.584, 15.419], [8.484, 9.126, 12.292], [4.639, 7.781, 12.256], [8.625, 1.405, 6.307], [8.64, 4.851, 16.482], [2.862, 2.906, 7.347], [1.826, 6.92, 8.7], [10.411, 3.842, 6.257], [2.202, 4.473, 13.241], [6.499, 3.457, 7.58], [7.624, 4.631, 7.624], [4.256, 3.054, 6.426], [7.015, 5.874, 6.8], [8.949, 10.359, 5.884], [6.259, 7.855, 12.413], [7.37, 8.236, 5.759], [9.214, 10.542, 12.076], [3.783, 0.12, 7.454], [2.479, 4.248, 10.11], [3.461, 9.398, 6.423], [7.752, 7.799, 11.818], [7.291, 8.768, 8.965], [8.755, 1.414, 7.95], [3.672, 7.766, 16.693], [8.824, 4.972, 12.805], [7.42, 3.936, 10.415], [8.512, 1.081, 13.08], [3.303, 4.301, 14.388], [2.096, 7.242, 5.554], [6.136, 8.044, 8.075], [7.091, 1.838, 5.821], [0.948, 4.56, 16.904], [9.135, 4.276, 7.17], [0.604, 6.722, 6.041], [6.324, 7.329, 6.611], [3.176, 3.6, 8.805], [1.195, 2.063, 12.727], [2.808, 0.099, 13.293], [7.303, 2.391, 9.94], [7.843, 4.937, 9.188], [9.776, 2.42, 5.675], [7.594, 7.841, 10.222], [1.753, 8.33, 9.569], [1.421, 3.504, 6.84], [3.222, 7.095, 7.876], [8.51, 3.97, 11.585], [3.409, 7.758, 6.398], [8.639, 8.682, 8.006], [4.734, 4.788, 11.923], [4.869, 7.239, 5.89], [3.905, 8.786, 11.232], [10.0, 7.893, 5.776], [8.78, 8.806, 6.357], [2.144, 0.209, 10.817], [7.026, 10.352, 9.213], [6.113, 4.475, 11.185], [1.044, 3.647, 12.474], [4.734, 4.511, 13.555], [1.123, 3.739, 10.845], [5.224, 0.85, 7.23], [3.758, 9.966, 8.915], [10.301, 4.434, 13.148], [3.636, 3.901, 11.178], [0.204, 5.249, 5.42], [0.657, 6.54, 7.658], [2.866, 9.413, 10.138], [5.748, 2.313, 6.708], [9.152, 0.589, 10.532], [3.353, 4.191, 17.784], [5.923, 2.785, 18.822], [7.983, 2.778, 22.574], [6.21, 7.869, 16.622], [7.59, 6.426, 17.204], [5.132, 4.636, 18.416], [5.038, 8.1, 18.407], [3.823, 9.648, 18.432], [9.135, 9.904, 17.994], [2.733, 6.282, 22.568], [10.282, 7.969, 18.456], [10.424, 2.78, 22.517], [5.664, 0.68, 14.114], [7.985, 6.276, 22.569], [2.726, 9.781, 22.571], [10.378, 8.033, 20.56], [9.129, 8.03, 22.147], [0.9, 1.069, 16.89], [6.542, 9.777, 21.046], [1.045, 2.802, 18.908], [9.13, 1.027, 22.149], [1.045, 6.213, 18.955], [7.655, 4.524, 20.757], [4.326, 6.315, 11.665], [1.013, 9.804, 18.911], [3.876, 1.029, 22.147], [5.128, 1.028, 20.562], [7.658, 1.025, 20.761], [2.138, 2.773, 17.008], [5.129, 8.027, 20.56], [3.876, 8.03, 22.144], [3.879, 4.53, 22.148], [10.183, 1.156, 18.493], [3.348, 1.401, 17.745], [9.069, 6.246, 18.605], [1.293, 6.282, 21.041], [4.833, 6.905, 15.418], [6.444, 6.312, 18.898], [6.543, 6.276, 21.046], [7.656, 8.029, 20.759], [5.128, 4.528, 20.564], [10.38, 1.029, 20.561], [3.889, 6.381, 18.733], [10.425, 6.282, 22.514], [2.378, 6.139, 17.392], [8.884, 8.001, 16.784], [5.811, 0.848, 16.428], [2.406, 8.033, 20.752], [2.408, 1.032, 20.755], [3.819, 10.433, 15.481], [6.542, 2.775, 21.047], [7.512, 1.072, 14.756], [1.29, 9.782, 21.042], [1.243, 7.94, 17.163], [5.154, 0.894, 18.402], [10.42, 9.782, 22.516], [1.293, 2.781, 21.044], [2.731, 2.781, 22.572], [9.048, 2.731, 18.325], [7.99, 4.878, 14.2], [5.852, 5.325, 16.564], [7.994, 2.831, 15.419], [5.167, 9.777, 22.514], [9.13, 4.526, 22.144], [5.173, 2.777, 22.52], [5.175, 6.281, 22.52], [7.978, 9.778, 22.579], [2.407, 4.531, 20.757], [3.074, 2.959, 15.219], [10.08, 4.438, 18.388], [10.379, 4.527, 20.558], [2.223, 9.873, 17.164], [8.352, 10.1, 15.724], [6.299, 9.737, 18.926], [0.238, 10.217, 12.478], [8.578, 6.494, 12.295], [2.755, 10.164, 14.571], [8.712, 9.382, 16.78], [4.214, 7.87, 13.808], [1.733, 9.6, 15.202], [8.219, 4.149, 15.368], [5.059, 0.518, 15.313]]}, "run_times": ["melt and quench of 2 cells with the learned potential PET-MAD, 64 runs (154 atoms): 2,157 to 5,452 s each on 4 vCPUs (AMD EPYC, Intel Xeon).", "r²SCAN relaxation, 128 runs (154 atoms): 102 to 802 s each on 16 vCPUs (AMD EPYC, Intel Xeon).", "HSE06 single point, 4 runs (154 atoms): 323 to 417 s each on 16 vCPUs (AMD EPYC)."]}